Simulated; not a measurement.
{"what": "The passage of one Ne atom from the gas through monolayer 1T-HfS₂ with one S vacancy in the upper face.", "series": ["Gases through monolayer 1T-HfS₂ with one S vacancy in the upper face (the gas changes)", "Ne through openings in monolayer 1T-HfS₂ (the opening changes)", "Ne through sheets with one chalcogen vacancy in the upper face (the sheet changes)"], "method": "Plane-wave PAW DFT in VASP 6.6.1, with Gaussian smearing of 0.01 eV, and a correction of the energy for the cell's dipole. Structures, and every value that names no other method, are from r²SCAN+rVV10 on Γ alone, at its own lattice constant. Structures, paths and vibrations are on quicker settings (450 eV, coarser grids and softer datasets), and the values under energies are single points at 500 eV. At each minimum and top the next lower total moment was tried too. So was the next higher, if the free guest and the empty sheet have that much, if moments were opposed, or if the gap for turning a spin was under 1.2 eV. Where a low-lying state had two or more unpaired electrons on separate atoms, one start with those opposed was tried as well. The values of HSE06+D3(BJ), rev-vdW-DF2, RPBE+D3(0) are single points at those structures, from r²SCAN+rVV10's lowest spin state and any of another total within 0.4 eV, and not their own minima or saddles. D3 is added by the library dftd3, with no three-body term. Each value under energies includes the change that r²SCAN+rVV10 gave on a shifted 2×2 k-mesh. The periodic cell is neutral, with one guest, and the sheet free-standing, with no substrate or field. Spin is collinear, with no spin–orbit coupling. Energies are static, with no zero-point or thermal terms, except where they say so.", "search": "The learned potential PET-MAD-S 1.6 proposed the structures. It relaxed the gas from 36 random places and turns within the sheet, each at a fixed height and within 2.3 Å of the defect's middle, and from ten above it. From 5 of the lowest of those in which the gas and the sheet stayed whole, it pulled the gas out to both sides, which gave 5 whole ways through. r²SCAN+rVV10 followed the lowest from end to end, by our own optimiser: each image was relaxed across the path, with a spring to its proposed place, and the saddles of any highest humps were then converged with no spring. A saddle's order was tested only in the gas's own vibrations. Minima were relaxed in r²SCAN+rVV10 with every atom free and the cell fixed. No way was tried on which the gas comes out in pieces or changes atoms with the sheet, and reactions weren't searched for, so a lower route or minimum may exist.", "lab_check": "This kind missed four of its five marks against measurements, in r²SCAN+rVV10, one of them only for want of two rates. The barriers out of bilayer silica's cage for Ar, Kr and Xe are 1% under, 11% over and 22% over those that we infer from release temperatures on Ru (Zhong et al., Adv. Funct. Mater. 29, 1806583), so their rise from Ar to Xe is 57% too steep. Ten wells on graphene are 19% deeper in all than values scaled from graphite's, and neon's twice as deep. Three wells' heights are within 4%. Of twelve measured limits on rates through perfect sheets, ten are met, and for two we have no rate. We found no measured barrier for a known vacancy, boundary or hole, so those are unchecked.", "known_errors": "The search can miss a lower path or minimum. Eight random cases were searched again, harder and from another seed: seven gave the same within 2 meV, and one a top 16% higher. In cells 1.8 times as large, three cases on graphene and h-BN had tops and wells within 7%. The other functionals are at the main one's lattice constant, so part of their spread is strain. In graphene and h-BN, RPBE gains about 0.8 eV for each Å by which the sheet's bonds lengthen in all, which can be most of a low barrier, and rev-vdW-DF2 a third of that. On the chalcogenides that turns the relaxations' noise into up to 0.01 eV, or all of helium's well. ", "definitions": "Energies count from the free, relaxed gas and the empty sheet, unless they say otherwise. The path runs from above the sheet to below it. A height is that of the gas's centre of mass over the sheet's middle plane, as that lies about the opening. A well is a minimum in which the gas is whole, and none of its atoms lies within 1.2 times their covalent radii's sum of one of the sheet's. A minimum that fails that test counts as bonded, but for a noble gas's. The energy that is simply called the well's is that of the lowest before the path's first hump, or where the faces are alike, of any deeper one after its last, whose mirror image would come first. One within the opening is any between the first and last humps, and can lie outside the sheet. The contacts are the shortest, and the tightest for the atoms' covalent radii, and needn't be whole shells. An element's widening is the mean move, away from the gas and within the sheet's plane, of its atom that is nearest to the gas and any up to 0.3 Å further.", "empty_sheet": {"cell": "Hf16S31", "lattice_constant_A": 3.63, "faces_are_alike": false, "widest_straight_channel_radius_to_the_nuclei_A": 2.02, "cell_moment_muB": 0, "gap_between_the_cells_levels_at_Γ_eV": {"r²SCAN+rVV10": 0.17, "HSE06+D3(BJ)": 0.36}, "about": "It was relaxed from the lowest form that an earlier search, in our DFT code, had found from starts near the plain cut. One whose atoms have hopped to other sites could be lower.", "largest_move_as_the_opening_relaxed_A": 0.41}, "free_gas": {"moment_muB": 0}, "energies": {"top_over_the_free_gas_eV": {"r²SCAN+rVV10": 3.52, "HSE06+D3(BJ)": 3.64, "rev-vdW-DF2": 3.49, "RPBE+D3(0)": 3.83}, "well_over_the_free_gas_eV": {"r²SCAN+rVV10": -0.131, "HSE06+D3(BJ)": -0.065, "rev-vdW-DF2": -0.06, "RPBE+D3(0)": -0.069}, "well_after_the_top_over_the_free_gas_eV": {"r²SCAN+rVV10": -0.051, "HSE06+D3(BJ)": -0.04, "rev-vdW-DF2": -0.037, "RPBE+D3(0)": -0.04}, "top_over_the_well_eV": {"r²SCAN+rVV10": 3.65, "HSE06+D3(BJ)": 3.7, "rev-vdW-DF2": 3.55, "RPBE+D3(0)": 3.9}}, "agreement": {"top_over_the_free_gas": "The 4 functionals span 0.34 eV (10% of r²SCAN+rVV10's value), and agree on the sign.", "well_over_the_free_gas": "The 4 functionals span 0.071 eV (54% of r²SCAN+rVV10's value), and agree on the sign."}, "the_gas's_vibrations_per_cm": {"about": "Harmonic, with the sheet held still, and negative where imaginary. Those under about 100 are within the noise.", "at_the_top": [385, 396], "along_the_path": -200}, "what_zero_point_energy_would_add_to_the_top_eV": 0.048, "rates": {"about": "Passages a second through one opening, from the gas at 1 bar, by harmonic transition-state theory with no tunnelling: the prefactor times exp(−top/kT). The prefactor has the ideal gas's free energy, and its vibrations and zero-point energy, free and at the top, with the sheet held still and soft or imaginary modes taken as at least 50 cm⁻¹. It counts one saddle, however many alike there are, and assumes that the opening is empty, so it's rough, by a factor of ten or more. A method whose rate would exceed that at which the gas arrives at the channel is left out.", "at_25_C": {"the_gas's_entropy_J_per_mol_K": 146, "log10_of_arrivals_per_s": 8.6, "log10_of_the_prefactor_per_s": 5.6, "log10_of_the_rate_per_s": {"r²SCAN+rVV10": -53.9, "HSE06+D3(BJ)": -56.0, "rev-vdW-DF2": -53.4, "RPBE+D3(0)": -59.2}, "spread_in_decades": 5.7}, "at_400_C": {"the_gas's_entropy_J_per_mol_K": 163, "log10_of_arrivals_per_s": 8.5, "log10_of_the_prefactor_per_s": 5.8, "log10_of_the_rate_per_s": {"r²SCAN+rVV10": -20.5, "HSE06+D3(BJ)": -21.4, "rev-vdW-DF2": -20.3, "RPBE+D3(0)": -22.8}, "spread_in_decades": 2.5}}, "well_before_the_top": {"height_A": 2.12, "from_the_axis_A": 0.0, "closest_contacts_A": ["Ne to Hf 3.34", "Ne to Hf 3.34", "Ne to Hf 3.34"], "bader_charge_e": -0.03, "largest_move_of_a_sheet_atom_A": 0.01, "cell_moment_muB": 0, "gap_between_the_cells_levels_at_Γ_eV": {"r²SCAN+rVV10": 0.17, "HSE06+D3(BJ)": 0.36}}, "well_after_the_top": {"height_A": -4.18, "from_the_axis_A": 0.04, "closest_contacts_A": ["Ne to S 3.50", "Ne to S 3.52", "Ne to S 3.54"], "bader_charge_e": -0.01, "largest_move_of_a_sheet_atom_A": 0.01, "cell_moment_muB": 0, "gap_between_the_cells_levels_at_Γ_eV": {"r²SCAN+rVV10": 0.17, "HSE06+D3(BJ)": 0.36}}, "top_of_the_path": {"height_A": -1.09, "from_the_axis_A": 0.0, "closest_contacts_A": ["Ne to S 2.42", "Ne to S 2.42", "Ne to S 2.42", "Ne to Hf 2.58", "Ne to Hf 2.58", "Ne to Hf 2.58"], "bader_charge_e": -0.11, "widening_A": {"S": 0.38, "Hf": 0.02}, "largest_move_of_a_sheet_atom_A": 0.44, "cell_moment_muB": 0, "gap_between_the_cells_levels_at_Γ_eV": {"r²SCAN+rVV10": 0.2, "HSE06+D3(BJ)": 0.39}, "energy_of_deforming_the_sheet_alone_eV": 1.18}, "path": {"about": "In r²SCAN+rVV10 on the quicker settings and the coarser mesh, with the smearing's entropy. Here energies count from the first image, in which the gas is already near the sheet, at about -0.03 eV from the free gas. The images include the saddles that were climbed. The others are only roughly relaxed, on springs, and can lie a few per cent over those. Of two humps that mirror each other only one was climbed. ", "images_height_A": [4.45, 3.92, 3.39, 2.86, 2.33, 1.79, 1.29, 0.8, 0.29, -0.23, -0.75, -1.09, -1.79, -2.32, -2.81, -3.26, -3.77, -4.3], "images_eV": [0.0, -0.02, -0.04, -0.07, -0.1, -0.08, 0.07, 0.53, 1.44, 2.56, 3.35, 3.5, 2.78, 1.66, 0.69, 0.16, 0.0, -0.02], "saddles": [{"height_A": -1.09, "eV": 3.5}]}, "structures": {"about": "Cartesian positions in Å, from r²SCAN+rVV10, of the guest and then of 24 of the sheet's atoms about its way.", "cell": [[14.521, 0.0, 0.0], [-7.26, 12.575, 0.0], [0.0, 0.0, 17.0]], "empty": ["Hf -2.09 1.21 -0.25", "S -1.75 -1.01 -1.38", "S -1.82 3.06 1.38", "S -3.78 2.18 -1.57", "Hf 0.00 -2.41 -0.25", "S 1.75 -3.11 1.38", "S 0.00 -4.37 -1.57", "Hf 2.09 1.21 -0.25", "S 3.56 0.04 1.38", "S 1.75 -1.01 -1.38", "Hf 0.00 4.20 0.01", "S 1.82 3.06 1.38", "S 0.00 2.02 -1.38", "S -1.82 5.24 -1.40", "Hf 3.64 -2.10 0.01", "S 3.63 -4.20 -1.40", "S 5.45 -1.04 -1.40", "S 3.78 2.18 -1.57", "S 1.82 5.24 -1.40", "S -3.56 0.04 1.38", "S -5.45 -1.04 -1.40", "Hf -3.64 -2.10 0.01", "S -1.75 -3.11 1.38", "S -3.63 -4.20 -1.40"], "well_before_the_top": ["Ne 0.00 0.00 2.04", "Hf -2.09 1.21 -0.25", "S -1.75 -1.01 -1.37", "S -1.82 3.07 1.38", "S -3.78 2.18 -1.57", "Hf 0.00 -2.42 -0.25", "S 1.74 -3.11 1.38", "S 0.00 -4.37 -1.57", "Hf 2.10 1.21 -0.25", "S 3.57 0.04 1.38", "S 1.75 -1.01 -1.37", "Hf 0.00 4.20 0.01", "S 1.82 3.07 1.38", "S 0.00 2.03 -1.37", "S -1.82 5.24 -1.40", "Hf 3.64 -2.10 0.01", "S 3.63 -4.20 -1.40", "S 5.45 -1.04 -1.40", "S 3.78 2.18 -1.57", "S 1.82 5.25 -1.40", "S -3.57 0.04 1.38", "S -5.45 -1.04 -1.40", "Hf -3.64 -2.10 0.01", "S -1.74 -3.11 1.38", "S -3.63 -4.20 -1.40"], "well_after_the_top": ["Ne -0.01 -0.04 -4.26", "Hf -2.09 1.21 -0.26", "S -1.75 -1.01 -1.38", "S -1.82 3.06 1.37", "S -3.78 2.18 -1.57", "Hf 0.00 -2.41 -0.26", "S 1.74 -3.11 1.38", "S 0.00 -4.37 -1.57", "Hf 2.09 1.21 -0.26", "S 3.56 0.04 1.37", "S 1.75 -1.01 -1.38", "Hf 0.00 4.20 0.01", "S 1.82 3.06 1.37", "S 0.00 2.03 -1.38", "S -1.82 5.25 -1.40", "Hf 3.64 -2.10 0.01", "S 3.63 -4.20 -1.40", "S 5.45 -1.04 -1.40", "S 3.78 2.18 -1.57", "S 1.82 5.25 -1.40", "S -3.56 0.04 1.37", "S -5.45 -1.04 -1.40", "Hf -3.64 -2.10 0.01", "S -1.74 -3.11 1.37", "S -3.63 -4.20 -1.40"], "top_of_the_path": ["Ne 0.00 0.00 -1.34", "Hf -2.11 1.22 -0.51", "S -2.09 -1.20 -1.59", "S -1.81 2.95 1.27", "S -3.88 2.24 -1.64", "Hf 0.00 -2.44 -0.50", "S 1.65 -3.04 1.27", "S 0.00 -4.48 -1.63", "Hf 2.11 1.22 -0.51", "S 3.46 0.10 1.27", "S 2.09 -1.20 -1.59", "Hf 0.00 4.24 0.06", "S 1.81 2.95 1.27", "S 0.00 2.41 -1.60", "S -1.84 5.32 -1.33", "Hf 3.67 -2.12 0.07", "S 3.68 -4.25 -1.32", "S 5.53 -1.06 -1.32", "S 3.88 2.24 -1.63", "S 1.85 5.32 -1.33", "S -3.46 0.10 1.27", "S -5.53 -1.06 -1.33", "Hf -3.67 -2.12 0.06", "S -1.65 -3.05 1.27", "S -3.68 -4.25 -1.32"]}, "run_times": ["r²SCAN+rVV10 relaxations of the perfect sheet's unit in VASP, at eight lattice constants (3 atoms): 665 s on 8 vCPUs (AMD EPYC).", "r²SCAN+rVV10 relaxation in VASP, with any trials of other spin states, 5 runs (47 to 48 atoms): 816 to 2,315 s each on 32 vCPUs (AMD EPYC, Intel Xeon).", "a search for resting places and paths, by the learned potential PET-MAD-S 1.6 (48 atoms): 160 s on 8 vCPUs (Intel Xeon).", "r²SCAN+rVV10 relaxation of one image across its path, in VASP, 18 runs (48 atoms): 152 to 371 s each on 16 vCPUs (AMD EPYC, Intel Xeon).", "r²SCAN+rVV10 search for a saddle in VASP, with the guest's vibrations and any trials of other spin states there (48 atoms): 2,426 s on 32 vCPUs (AMD EPYC).", "single points in VASP, with any trials of other spin states, by r²SCAN+rVV10, rev-vdW-DF2, RPBE+D3(0), 4 runs (47 to 48 atoms): 2,880 to 4,402 s each on 16 vCPUs (AMD EPYC).", "single points in VASP, with any trials of other spin states, by r²SCAN+rVV10, HSE06+D3(BJ), 4 runs (47 to 48 atoms): 1,986 to 4,057 s each on 32 vCPUs (AMD EPYC, Intel Xeon).", "single points in VASP, with any trials of other spin states, by r²SCAN+rVV10 (47 atoms): 2,216 s on 16 vCPUs (AMD EPYC).", "single points in VASP, with any trials of other spin states, by r²SCAN+rVV10, rev-vdW-DF2, RPBE+D3(0) (1 atoms): 658 s on 8 vCPUs (Intel Xeon).", "single points in VASP, with any trials of other spin states, by r²SCAN+rVV10, HSE06+D3(BJ) (1 atoms): 206 s on 8 vCPUs (AMD EPYC).", "single points in VASP, with any trials of other spin states, by r²SCAN+rVV10 (1 atoms): 58 s on 8 vCPUs (AMD EPYC)."]}